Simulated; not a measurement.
{"formula": "Li4RuTcO6", "space_group": "C2", "property": "electric field gradients and quadrupole couplings", "method": {"name": "r²SCAN", "program": "dft", "known_error": "In our tests on 74 crystals, none a known magnet or with a U, 83 quadrupole couplings lay typically 10% from the measured ones, but small ones can be far off, and in four salts with nearly degenerate d orbitals Fe's Mössbauer splittings were mostly 1.6 to 3 times too large."}, "notes": ["The gradients are for atoms at rest. Vzz is the tensor's principal value of largest size. A coupling is the size of eQVzz/h, for the isotope's tabulated quadrupole moment Q (Stone, IAEA, INDC(NDS)-0833, 2021). A site's number counts its element's sites in the structure's order.", "The remaining notes are on the crystal's structure and ground state.", "r²SCAN can choose the wrong magnetic order, or give one to a crystal that really has none."], "caution": "Some of these results are doubtful; see the notes after them.", "structure": {"cell": {"a": 5.156, "b": 8.41, "c": 5.201, "beta": 110.01}, "sites": [["Li", "2a", 0, 0, 0], ["Li", "2a", 0, 0.3312, 0], ["Li", "2a", 0, 0.6603, 0], ["Li", "2b", 0, 0.4973, 0.5], ["Ru", "2b", 0, 0.1505, 0.5], ["Tc", "2b", 0, 0.8448, 0.5], ["O", "4c", 0.2447, 0.6699, 0.7242], ["O", "4c", 0.25, 0.4959, 0.2389], ["O", "4c", 0.251, 0.3243, 0.7248]], "relaxed_in": "r²SCAN", "starting_structure": "a calculated one from the Open Quantum Materials Database"}, "values": {"sites": {"Li1": {"Vzz_1e21_V_per_m2": -0.098, "asymmetry": 0.07, "Vzz_axis": "at 42° to its shortest bond (to O)", "isotope": "7Li", "quadrupole_coupling_size_MHz": 0.095, "highest_NQR_line_MHz": 0.048}, "Li2": {"Vzz_1e21_V_per_m2": 0.085, "asymmetry": 0.18, "Vzz_axis": "towards a neighbouring O", "isotope": "7Li", "quadrupole_coupling_size_MHz": 0.082, "highest_NQR_line_MHz": 0.041}, "Li3": {"Vzz_1e21_V_per_m2": 0.088, "asymmetry": 0.34, "Vzz_axis": "towards a neighbouring O", "isotope": "7Li", "quadrupole_coupling_size_MHz": 0.085, "highest_NQR_line_MHz": 0.043}, "Li4": {"Vzz_1e21_V_per_m2": 0.174, "asymmetry": 0.52, "Vzz_axis": "at 77° to its shortest bond (to O)", "isotope": "7Li", "quadrupole_coupling_size_MHz": 0.168, "highest_NQR_line_MHz": 0.088}, "Ru": {"Vzz_1e21_V_per_m2": 16.0, "asymmetry": 0.11, "isotope": "101Ru", "quadrupole_coupling_size_MHz": 178, "highest_NQR_line_MHz": 53.4}, "Tc": {"Vzz_1e21_V_per_m2": -4.53, "asymmetry": 0.87, "isotope": "99Tc", "quadrupole_coupling_size_MHz": 14.1, "highest_NQR_line_MHz": 2.2}, "O1": {"Vzz_1e21_V_per_m2": -7.18, "asymmetry": 0.53, "isotope": "17O", "quadrupole_coupling_size_MHz": 4.45, "highest_NQR_line_MHz": 1.27}, "O2": {"Vzz_1e21_V_per_m2": -7.04, "asymmetry": 0.64, "isotope": "17O", "quadrupole_coupling_size_MHz": 4.36, "highest_NQR_line_MHz": 1.22}, "O3": {"Vzz_1e21_V_per_m2": -6.49, "asymmetry": 0.65, "isotope": "17O", "quadrupole_coupling_size_MHz": 4.02, "highest_NQR_line_MHz": 1.13}}}, "ground_state": {"method": "r²SCAN", "program": "dft", "energy_above_hull_meV_per_atom": 6, "magnetic_order": "antiferromagnetic"}, "notes_on_the_results": {"notes": ["The gradients are those of the magnetic state, whose order, uneven filling of the orbitals or slight distortion can give a site a gradient or an asymmetry that the structure's symmetry forbids. Where it makes a site's atoms differ, the largest is given. Vzz runs from −7.18 to −5.79 at O1, from −7.04 to −5.23 at O2 and from −6.49 to −5.84 at O3. An NQR line leaves out the hyperfine field of that order, which would split it.", "Where the asymmetry is near 1, Vzz's sign and axis say little.", "The remaining notes are on the crystal's structure and ground state.", "In its magnetic order, a distortion strains the crystal by up to 0.3% and shifts atoms by up to 0.03 Å, which is averaged out in the structure that is given.", "Without a U, the gap in r²SCAN of a compound with moments on an open d shell can be several times too narrow.", "The ground state leaves out spin–orbit coupling, which is strong on Ru, and can change or remove the moments, and with them the order and any gap."]}, "run_times": {"this_property": ["r²SCAN single point with electric field gradients (24 atoms, 224 k-points, spin-polarised): 3.7 min on 16 vCPUs (Intel Xeon)."]}}